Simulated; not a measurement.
{"formula": "Co2WAl", "space_group": "P4/mmm", "property": "orbital make-up of the electronic states", "method": {"name": "r²SCAN, with Löwdin's projections of the states", "program": "our DFT code", "known_error": "In our tests on 61 crystals, our DFT code and VASP agreed within 0.05 eV on a centre and 1 point on a share nine times in ten, but another choice of orbitals often changes a share by 10 to 60% of itself, and typically moves a centre by 0.1 eV, or by 0.3 for an early metal's d and 0.7 for a metal's p."}, "notes": ["Our DFT code projects the states on free atoms' orbitals, made orthogonal by Löwdin's method, and our own script averages over energy, so counts and shares are approximate.", "A shell's centre is the mean energy of the middle 80% of its filled states, over all its element's atoms, and its marks are the means around their 10% and 90% points. Its count includes its share of the bonds, so a formally empty shell has one too.", "Energies are from the Fermi level, and states are counted down to −12 eV, or −17 for W 5d and Al 3p. A shell may have gaps between its marks, so its centre is a mean and needn't be a level. Weight in a distant band can pull a mark far out, and the centre too.", "Densities of states are of both spins, and are converged to about 5%, except beside narrow peaks and in dips. Those at the Fermi level are averaged over about 0.1 eV, so beside a steep edge they take in its tail.", "The rest of the states lies in shells that aren't named, such as most elements' outer s, or in no orbital, as between the atoms. Most metals' empty p shells aren't projected on, so their neighbours' counts and shares take in part of that weight.", "These states are calculated without spin–orbit coupling, which would split W 5d.", "The remaining notes are on the crystal's structure and ground state.", "r²SCAN puts the magnetic metals Cr, Fe and Co too low in energy beside many of their compounds, so one that has been made can seem unstable, most of all where that element is among its competing phases.", "r²SCAN can give a metal moments that are too large, or that the real one lacks, and can choose the wrong order."], "structure": {"cell": {"a": 2.757, "c": 6.514}, "sites": [["Co", "2g", 0, 0, 0.267], ["W", "1c", 0.5, 0.5, 0], ["Al", "1d", 0.5, 0.5, 0.5]], "relaxed_in": "r²SCAN", "starting_structure": "a calculated one from the Alexandria database"}, "values": {"filled_shells": {"Co 3d": {"electrons_per_atom": 7.9, "centre_eV": -2.62, "lower_mark_eV": -4.6, "upper_mark_eV": -1.2}, "W 5d": {"electrons_per_atom": 5.0, "centre_eV": -3.22, "lower_mark_eV": -5.5, "upper_mark_eV": -0.9}, "Al 3p": {"electrons_per_atom": 2.5, "centre_eV": -4.49, "lower_mark_eV": -8.3, "upper_mark_eV": -1.5}}, "states_at_the_fermi_level_per_eV_per_atom": 0.3, "mean_states_per_eV_per_atom_in_ranges_from_the_fermi_level": {"−1.5 to 0 eV": 0.65, "−0.3 to 0 eV": 0.37, "0 to 0.3 eV": 0.37, "0 to 1.5 eV": 0.71}, "shares_at_the_fermi_level_percent": {"Co 3d": 47, "W 5d": 37, "Al 3p": 6, "the rest": 10}, "states_at_the_fermi_level_per_eV_per_atom_of_its_element": {"Co 3d": 0.28, "W 5d": 0.44, "Al 3p": 0.072}}, "ground_state": {"method": "r²SCAN", "program": "our DFT code", "energy_above_hull_meV_per_atom": 65, "magnetic_order": "antiferromagnetic"}, "notes_on_the_results": {"notes": ["Within 1.5 eV of the Fermi level the density of states, per eV and atom and averaged over about 0.1 eV, is highest (1.58) at −1.40 eV. Within 1.5 eV of the Fermi level it is lowest (0.29) at +0.05 eV."]}, "run_times": {"this_property": ["Our DFT code, r²SCAN single point with density of states (8 atoms, 10×10×10 k-mesh, 18×18×18 k-mesh for the density of states, spin-polarised): 29 s on 16 vCPUs (AMD EPYC)."]}}